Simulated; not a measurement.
{"formula": "Sr3In2Bi3", "space_group": "Cmcm", "property": "orbital make-up of the electronic states", "method": {"name": "r²SCAN+rVV10, with Löwdin's projections of the states", "program": "our DFT code", "known_error": "In our tests on 61 crystals, our DFT code and VASP agreed within 0.05 eV on a centre and 1 point on a share nine times in ten, but another choice of orbitals often changes a share by 10 to 60% of itself, and typically moves a centre by 0.1 eV, or by 0.3 for an early metal's d and 0.7 for a metal's p."}, "notes": ["Our DFT code projects the states on free atoms' orbitals, made orthogonal by Löwdin's method, and our own script averages over energy, so counts and shares are approximate.", "A shell's centre is the mean energy of the middle 80% of its filled states, over all its element's atoms, and its marks are the means around their 10% and 90% points. Its count includes its share of the bonds, so a formally empty shell has one too.", "Energies are from the Fermi level, and states are counted down to −17 eV. A shell may have gaps between its marks, so its centre is a mean and needn't be a level. Weight in a distant band can pull a mark far out, and the centre too.", "Densities of states are of both spins, and are converged to about 5%, except beside narrow peaks and in dips. Those at the Fermi level are averaged over about 0.1 eV, so beside a steep edge they take in its tail.", "The rest of the states lies in shells that aren't named, such as most elements' outer s, or in no orbital, as between the atoms. Most metals' empty p shells aren't projected on, so their neighbours' counts and shares take in part of that weight.", "The empty d shell of Sr is projected on for the shares, and not for the counts.", "The d shell of Sr is wide enough to take in part of the neighbours' states, so its weight at the Fermi level can be too high.", "These states are calculated without spin–orbit coupling, which would split Bi 6p and In 5p."], "values": {"filled_shells": {"In 5s": {"electrons_per_atom": 1.6, "centre_eV": -5.14, "lower_mark_eV": -7.1, "upper_mark_eV": -1.0}, "In 5p": {"electrons_per_atom": 2.1, "centre_eV": null, "lower_mark_eV": null, "upper_mark_eV": -0.7}, "Bi 6s": {"electrons_per_atom": 1.8, "centre_eV": -10.96, "lower_mark_eV": -11.9, "upper_mark_eV": -7.6}, "Bi 6p": {"electrons_per_atom": 4.0, "centre_eV": -2.39, "lower_mark_eV": -5.0, "upper_mark_eV": -0.8}}, "states_at_the_fermi_level_per_eV_per_atom": 0.21, "mean_states_per_eV_per_atom_in_ranges_from_the_fermi_level": {"−1.5 to 0 eV": 0.47, "−0.3 to 0 eV": 0.21, "0 to 0.3 eV": 0.25, "0 to 1.5 eV": 0.51}, "shares_at_the_fermi_level_percent": {"Bi 6p": 36, "Sr 4d": 31, "In 5p": 19, "In 5s": 5, "Bi 6s": 4, "the rest": 5}, "states_at_the_fermi_level_per_eV_per_atom_of_its_element": {"Sr 4d": 0.17, "In 5s": 0.046, "In 5p": 0.17, "Bi 6s": 0.021, "Bi 6p": 0.2}}, "structure": {"cell": {"a": 4.829, "b": 12.981, "c": 17.204}, "sites": [["Sr", "4c", 0, 0.1827, 0.25], ["Sr", "8f", 0, 0.4577, 0.1146], ["In", "8f", 0, 0.2673, 0.6131], ["Bi", "4c", 0, 0.915, 0.25], ["Bi", "8f", 0, 0.1209, 0.0288]], "relaxed_in": "r²SCAN+rVV10", "starting_structure": "a calculated one from the Alexandria database"}, "ground_state": {"method": "r²SCAN+rVV10", "program": "our DFT code", "energy_above_hull_meV_per_atom": 123, "magnetic_order": "none"}, "notes_on_the_results": {"notes": ["Part of In 5p lies far down, among the s bands, which pull its lower mark down to −8.8 eV, and can pull its centre too, which comes out at −2.71 eV, so neither is given as a value.", "Within 1.5 eV of the Fermi level the density of states, per eV and atom and averaged over about 0.1 eV, is highest (0.81) at −0.90 eV. It stays above half of that from −1.38 to −0.43 eV. Within 1.5 eV of the Fermi level it is lowest (0.21) at −0.10 eV."]}, "run_times": {"this_property": ["Our DFT code, r²SCAN+rVV10 single point with density of states, 2 runs (16 atoms, 192 k-points, 900-point k-mesh for the density of states): 2.1 to 3.2 min each on 16 vCPUs (Intel Xeon).", "Of these, the runs added for the analysis of the shells (methods run: r²SCAN+rVV10) used 33 vCPU-minutes.", "Of these, the runs added for the analysis of the Fermi level (methods run: r²SCAN+rVV10) used 51 vCPU-minutes.", "A calculation may also rest on runs that weren't added for it."]}}